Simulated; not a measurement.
{"series": "Guests put into the same voids of amorphous Ti₄₂C₁₇N₄₁, in which only the guest changes", "guest": "Mg", "host": "amorphous Ti₄₂C₁₇N₄₁", "what": "One extra Mg atom, put in turn into each cell's roomiest void and the roomiest that lies 4.5 Å or more from that, and the lowest way that was found out of the place in which it comes to rest. That can be the site of a host atom, which it has pushed away. These are single hops, often uphill or with neighbours moving too, and not a path across the film.", "method": "Plane-wave PAW DFT in our DFT code, in neutral cells at the host's own lattice, with a Gaussian smearing of 0.1 eV and no vibrational terms. r²SCAN relaxed the atoms to about 0.025 eV/Å, and ran climbing-image elastic bands to 0.06, at the one k-point (¼, ¼, ¼) and without the program's default test that a top has only one unstable direction. Its energies are single points with a search for lower electronic states, on a shifted 2×2×2 mesh, with a smooth cutoff centred on 510 eV, and are extrapolated to no smearing. PBEsol and RPBE have the same structures, scaled to the host's volume in that functional, with no relaxation or search of their own, so a very low barrier can come out negative. They start from r²SCAN's state, or for a foreign guest from V to Ni afresh, with a moment on it.", "search": "The learned potential PET-MAD-S 1.6 let the guest fall, up to six times, to any lower state that it found within 2 Å or behind a barrier under 0.3 eV. It then pulled it in up to 16 directions until it rested in a well 2 Å or more away, and relaxed up to six of those paths. r²SCAN ran up to four of the lowest. From r²SCAN's start, another learned potential then made bands to up to 32 points around the guest, and r²SCAN ran up to three of the lowest. Where r²SCAN met a lower start, both searches proposed again from there, for up to six rounds in all. r²SCAN's lowest band from the last start that moves the guest 1.8 Å or more is given, with any that ends in a well preferred.", "definitions": "The solution energy is the cell's with the guest, less the host's and that of an atom of the guest's element. Where the host relaxed to a lower state once the guest was taken out, that state is the reference (host_settled_by_eV). The barrier is the path's top over its start, and the top over the element is the sum of those two. Any settling of the glass along the path counts in its top and end. Where the guest's resting place includes the chief moves of a still lower state, which the same cell reached once a guest was taken out in another run, that one is the reference (host_settled_in_another_run_by_eV). An element's reference is its crystal, relaxed in each functional: hexagonal close-packed Mg. A rate is (kT/h) exp(−barrier/kT), with that prefactor assumed, for a guest that is already at the start. It ignores the hop back, and so is no rate of diffusion. Neighbours lie within 0.45 Å of the sum of the two covalent radii. Charges and volumes are Bader's, and are null where the program warned of unstable basins at or beside the guest, and for Be, whose charges proved erratic. Moments are Hirshfeld's, and in a host that is otherwise no magnet a small one on the cell alone may be an artefact. atoms_near lists those within 3.6 Å of the guest, by their x, y and z from it in Å. band is at the one k-point, and gives each image's distance of the guest from its start in Å, and its energy in eV. Of the other bands, an unfinished one was usually stopped as too high, so its top is no saddle, and one to no well ends under 0.05 eV below its top. band's_warnings are the program's own codes. estimated_change_at_a_relaxed_volume_eV comes from the pressures and the bulk modulus, and isn't included in any value.", "lab_check": "This missed its check. It rests on three loose measurements of Cu's activation energy, with a mark of 25% on average. The last probably includes the energy of solution, and our mean top over the element is 58% under it. We found no value that we could use for amorphous Ta–N, Ta–Si–N, Ti–Si–N, W–N or a carbide. In 32 scored cases in metallic glasses the same barrier was on average 53% off, and too low in all. So these single hops' barriers and rates shouldn't be taken for those of long-range diffusion. No solution energy was checked.", "known_errors": "Sites differ, so in nitrides and carbides a case's mean solution energy has a standard error of about 0.24 eV (34% of its typical size), and its mean barrier one of 0.23 eV (18%). In other hosts those are 0.16 eV (26%) and 0.18 eV (16%). A missed path leaves a barrier too high, and a missed site leaves a solution energy too high and usually its barrier too low. A settling of the glass that no run exposed counts as binding, and leaves a solution energy too low. The later rounds of the search lowered the first round's top by over 0.1 eV in 161 of 791 voids. In 5% of hops the motion across the top is chiefly the host's, so the barrier of the guest's own step may differ. In 15 cases, a search twice as hard from another seed moved 90 solution energies by a mean of 0.24 eV (31% of their mean size): 22 down and 14 up by over 0.1 eV, and at worst by 2.0. It moved 88 barriers by a mean of 0.29 eV (22% of their mean size): 22 down and 24 up by over 0.1 eV, and at worst by 2.5. It moved those 15 cases' mean barriers by a mean of 0.16 eV (12% of their mean size). Going from the one k-point to the mesh moved 1309 barriers of voids and vacancies by a mean of 0.05 eV (5% of their mean size), and a 3×3×3 mesh then moved 16 voids' barriers by a mean of 0.02 eV (1% of their mean size). VASP's r²SCAN, on the same structures, differed from 23 barriers by a mean of 0.005 eV (0.5% of their mean size). The test of a top's order left 13 voids' barriers unchanged, 12 of them in metallic glasses. Three more, in trial cells of nitrides, gave no comparison, as the repeat found a lower start. No larger cell was tried.", "the_host": {"cells": "3 periodic cells with no surface, chosen from four or five for a low energy and no strong Bragg peak, though so small a cell can be partly ordered or demixed. Learned potentials quenched them from the melt (NEP89, under 1 GPa, at about 100 K/ps; PET-MAD-S 1.6 at about 800 K/ps), with springs to keep hot anions from pairing. The learned PET-MAD-S 1.6 annealed each briefly and kept whichever of 380 or more local disturbances, swaps of unlike atoms among them, lowered it, and r²SCAN relaxed it to about zero stress. Such a glass can still settle further, and a deposited film can be more porous, less pure or crystalline.", "atoms_in_a_cell": {"C": 20, "N": 50, "Ti": 50}, "in_r²SCAN_without_spin": {"density_g_cm3": 4.28, "one_cell's_rough_bulk_modulus_GPa": 150, "states_at_the_Fermi_level_per_eV_and_atom": 0.25, "mean_Bader_charges_e": {"C": -0.75, "N": -1.59, "Ti": 1.89}}}, "over_the_voids": {"solution_energy_eV": {"count": 6, "mean": {"r²SCAN": -0.73, "PBEsol": -0.96, "RPBE": -0.41}, "r²SCAN's_range": [-1.64, 0.36], "r²SCAN's_standard_error": 0.3, "methods'_agreement_beyond_0.05_eV": {"on_each_member's_sign": {"agree": 5, "disagree": 1}, "on_each_pair's_order": {"agree": 14, "disagree": 0, "too_close_to_tell": 1}}}, "barrier_eV": {"count": 6, "mean": {"r²SCAN": 0.9, "PBEsol": 0.84, "RPBE": 0.85}, "r²SCAN's_range": [0.32, 1.67], "r²SCAN's_standard_error": 0.19, "methods'_agreement_beyond_0.05_eV": {"on_each_member's_sign": {"agree": 6, "disagree": 0}, "on_each_pair's_order": {"agree": 13, "disagree": 1, "too_close_to_tell": 1}}}, "top_over_the_element_eV": {"count": 6, "mean": {"r²SCAN": 0.17, "PBEsol": -0.12, "RPBE": 0.43}, "r²SCAN's_range": [-0.8, 1.42], "r²SCAN's_standard_error": 0.37, "methods'_agreement_beyond_0.05_eV": {"on_each_member's_sign": {"agree": 6, "disagree": 0}, "on_each_pair's_order": {"agree": 14, "disagree": 1}}}}, "voids": [{"cell": 1, "solution_energy_eV": {"r²SCAN": -1.12, "PBEsol": -1.28, "RPBE": -0.68}, "barrier_eV": {"r²SCAN": 0.68, "PBEsol": 0.63, "RPBE": 0.55}, "top_over_the_element_eV": {"r²SCAN": -0.44, "PBEsol": -0.65, "RPBE": -0.13}, "end_over_start_eV": {"r²SCAN": 0.23, "PBEsol": 0.25, "RPBE": 0.16}, "log10_of_the_hop's_rate_per_s": {"100 °C": {"r²SCAN": 3.7, "PBEsol": 4.4, "RPBE": 5.5, "spread": 1.8}, "400 °C": {"r²SCAN": 8.0, "PBEsol": 8.4, "RPBE": 9.0, "spread": 1.0}}, "in_r²SCAN": {"start's_distance_from_the_void_Å": 0.2, "at_the_start": {"neighbours": {"C": {"count": 2, "shortest_Å": 2.16, "mean_Å": 2.33}, "N": {"count": 4, "shortest_Å": 2.16, "mean_Å": 2.21}, "Ti": {"count": 5, "shortest_Å": 2.85, "mean_Å": 3.05}}, "charge_e": 1.71, "volume_Å³": 5.1, "moment_μB": 0.0, "atoms_near": "N 0.37 1.87 1.01; N 1.93 -0.80 0.55; C -0.47 0.89 -1.92; N -1.58 -0.40 1.49; N -0.14 -2.03 -1.14; C -0.95 2.14 0.84; C -1.44 1.78 -1.51; Ti 2.17 0.80 1.66; Ti 1.02 -0.78 -2.55; C -1.83 2.20 -0.23; Ti -1.50 -2.49 0.30; C -2.72 -0.74 1.13; Ti 1.74 -2.64 -0.58; C -0.10 0.81 -3.30; N 0.86 0.50 3.26; Ti -0.42 -1.22 3.16; Ti -0.61 1.90 2.87; N -2.88 -1.75 -1.24"}, "host_atoms_displaced_over_1_Å_at_the_start": {}, "rise_in_the_cell's_pressure_on_insertion_GPa": 0.3, "estimated_change_at_a_relaxed_volume_eV": {"solution_energy": 0.0, "barrier": -0.01}, "at_the_top": {"neighbours": {"C": {"count": 2, "shortest_Å": 2.06, "mean_Å": 2.33}, "N": {"count": 2, "shortest_Å": 2.01, "mean_Å": 2.06}, "Ti": {"count": 5, "shortest_Å": 2.66, "mean_Å": 3.03}}, "charge_e": 1.67, "volume_Å³": 5.7, "moment_μB": 0.0, "atoms_near": "N -0.39 1.33 1.45; C -1.33 0.12 -1.57; N 1.21 -1.42 0.99; C -1.73 1.48 1.26; Ti 1.47 0.13 2.21; C -2.24 1.04 -1.09; Ti 0.23 -1.54 -2.22; N 1.96 -0.02 -1.91; Ti 2.78 -0.88 -0.43; C -2.61 1.44 0.20; N -0.88 -2.79 -0.82; C -0.92 0.11 -2.94; C 3.10 0.67 0.80; N 0.87 2.54 -1.88; Ti 2.59 1.98 -0.94; Ti 0.99 -3.28 -0.17; N -2.56 -0.96 2.24"}, "moving_most_across_the_top": "the guest", "at_the_end": {"neighbours": {"C": {"count": 2, "shortest_Å": 2.11, "mean_Å": 2.36}, "N": {"count": 3, "shortest_Å": 2.09, "mean_Å": 2.17}, "Ti": {"count": 6, "shortest_Å": 2.77, "mean_Å": 2.96}}, "charge_e": 1.68, "volume_Å³": 5.2, "moment_μB": 0.0}, "jump_Å": 2.05, "neighbours_left_behind": 7, "other_atoms_that_moved_over_1_Å": [], "band": [[0.0, 0.0], [0.3, 0.2], [0.6, 0.51], [1.1, 0.71], [1.5, 0.58], [1.8, 0.36], [2.0, 0.24]], "other_bands'_tops_eV": ["0.71", "0.85", "0.85 (unfinished)", "1.84 (unfinished)"], "moved_with_spin": false, "rise_in_the_cell's_pressure_from_start_to_top_GPa": 0.3}}, {"cell": 1, "solution_energy_eV": {"r²SCAN": -1.12, "PBEsol": -1.36, "RPBE": -0.92}, "barrier_eV": {"r²SCAN": 0.32, "PBEsol": 0.24, "RPBE": 0.38}, "top_over_the_element_eV": {"r²SCAN": -0.8, "PBEsol": -1.13, "RPBE": -0.54}, "end_over_start_eV": {"r²SCAN": 0.27, "PBEsol": 0.16, "RPBE": 0.33}, "log10_of_the_hop's_rate_per_s": {"100 °C": {"r²SCAN": 8.5, "PBEsol": 9.7, "RPBE": 7.8, "spread": 1.9}, "400 °C": {"r²SCAN": 10.7, "PBEsol": 11.4, "RPBE": 10.3, "spread": 1.1}}, "host_settled_in_another_run_by_eV": {"r²SCAN": 0.27}, "in_r²SCAN": {"start's_distance_from_the_void_Å": 2.3, "at_the_start": {"neighbours": {"C": {"count": 1, "shortest_Å": 2.1, "mean_Å": 2.1}, "N": {"count": 4, "shortest_Å": 2.02, "mean_Å": 2.1}, "Ti": {"count": 7, "shortest_Å": 2.53, "mean_Å": 3.03}}, "charge_e": 1.7, "volume_Å³": 4.7, "moment_μB": 0.0, "atoms_near": "N -1.42 -1.26 -0.70; N -0.31 -0.94 1.83; C 1.03 0.01 -1.83; N 1.79 0.90 0.74; N -1.46 1.46 0.55; Ti 0.58 0.87 2.30; Ti 0.46 -1.99 -1.81; N 1.25 1.26 -2.11; Ti -2.60 0.42 -0.99; Ti -2.20 -1.66 1.27; N 1.34 -2.74 0.08; Ti 3.00 0.90 -0.84; Ti 0.42 -2.75 2.04; Ti -1.01 3.21 0.75"}, "host_atoms_displaced_over_1_Å_at_the_start": {"N": 1, "Ti": 1}, "rise_in_the_cell's_pressure_on_insertion_GPa": 1.46, "estimated_change_at_a_relaxed_volume_eV": {"solution_energy": -0.06, "barrier": 0.04}, "at_the_top": {"neighbours": {"C": {"count": 1, "shortest_Å": 2.35, "mean_Å": 2.35}, "N": {"count": 3, "shortest_Å": 1.97, "mean_Å": 2.01}, "Ti": {"count": 6, "shortest_Å": 2.66, "mean_Å": 2.86}}, "charge_e": 1.68, "volume_Å³": 5.0, "moment_μB": 0.0, "atoms_near": "N -0.09 -1.92 -0.43; N 0.49 1.91 0.28; N -1.62 -0.09 1.30; C -0.31 0.91 -2.15; Ti -1.12 1.89 1.50; Ti -1.04 -1.05 -2.31; Ti -1.08 -1.97 1.64; Ti 1.69 1.89 -1.34; C 2.15 -1.12 1.67; Ti 1.70 -1.84 -1.56; C 2.50 -1.53 0.37; N -2.73 -0.36 -1.22; Ti 2.02 1.82 1.58; N 0.60 1.35 2.86; N -0.14 2.15 -2.48; Ti 1.00 -0.44 3.32; N 3.22 1.44 -0.06"}, "moving_most_across_the_top": "the guest", "at_the_end": {"neighbours": {"C": {"count": 2, "shortest_Å": 2.38, "mean_Å": 2.43}, "N": {"count": 3, "shortest_Å": 1.98, "mean_Å": 2.08}, "Ti": {"count": 7, "shortest_Å": 2.74, "mean_Å": 2.9}}, "charge_e": 1.68, "volume_Å³": 5.0, "moment_μB": 0.0}, "jump_Å": 2.31, "neighbours_left_behind": 6, "other_atoms_that_moved_over_1_Å": [], "band": [[0.0, 0.0], [0.3, 0.04], [0.7, 0.07], [1.0, 0.12], [1.4, 0.34], [1.8, 0.41], [2.3, 0.35]], "other_bands'_tops_eV": ["0.91 (unfinished)", "2.49 (unfinished)"], "proposed_paths_that_gave_no_band": 1, "moved_with_spin": false, "rise_in_the_cell's_pressure_from_start_to_top_GPa": -0.59}}, {"cell": 2, "solution_energy_eV": {"r²SCAN": -0.81, "PBEsol": -1.14, "RPBE": -0.4}, "barrier_eV": {"r²SCAN": 1.67, "PBEsol": 1.82, "RPBE": 1.56}, "top_over_the_element_eV": {"r²SCAN": 0.86, "PBEsol": 0.68, "RPBE": 1.16}, "end_over_start_eV": {"r²SCAN": 0.51, "PBEsol": 0.66, "RPBE": 0.36}, "log10_of_the_hop's_rate_per_s": {"100 °C": {"r²SCAN": -9.7, "PBEsol": -11.7, "RPBE": -8.1, "spread": 3.6}, "400 °C": {"r²SCAN": 0.6, "PBEsol": -0.5, "RPBE": 1.5, "spread": 2.0}}, "in_r²SCAN": {"start's_distance_from_the_void_Å": 0.4, "at_the_start": {"neighbours": {"N": {"count": 5, "shortest_Å": 2.13, "mean_Å": 2.27}, "Ti": {"count": 7, "shortest_Å": 2.67, "mean_Å": 3.03}}, "charge_e": 1.71, "volume_Å³": 5.4, "moment_μB": 0.0, "atoms_near": "N 1.10 -1.02 -1.52; N -0.59 1.16 1.71; N 1.64 1.48 -0.34; N -1.24 1.74 -0.76; N -1.84 -1.53 0.88; Ti 0.12 2.62 0.49; N 2.24 -0.35 1.54; Ti 2.91 -0.53 -0.27; Ti 0.99 0.60 2.80; Ti -2.81 0.47 -1.16; Ti -2.09 -0.10 2.29; Ti -0.24 -1.00 -2.95; C 1.58 2.27 -1.47; C -3.03 -0.95 0.41; Ti 0.99 -2.94 -0.85; N -1.93 -0.40 -2.62; Ti -0.51 2.27 -2.58; Ti 2.10 0.37 -2.89; Ti 1.96 -2.24 2.02"}, "host_atoms_displaced_over_1_Å_at_the_start": {}, "rise_in_the_cell's_pressure_on_insertion_GPa": -0.4, "estimated_change_at_a_relaxed_volume_eV": {"solution_energy": 0.0, "barrier": -0.01}, "at_the_top": {"neighbours": {"C": {"count": 1, "shortest_Å": 2.31, "mean_Å": 2.31}, "N": {"count": 3, "shortest_Å": 1.98, "mean_Å": 2.09}, "Ti": {"count": 5, "shortest_Å": 2.64, "mean_Å": 2.97}}, "charge_e": 1.69, "volume_Å³": 5.9, "moment_μB": 0.0, "atoms_near": "N -0.87 -0.31 1.75; N -0.71 0.86 -1.78; N 2.05 0.11 -0.81; C -1.96 0.43 1.14; Ti 0.96 0.26 -2.44; Ti -1.82 1.88 -0.46; Ti 2.15 -1.77 -0.21; N -2.02 -1.72 -1.16; N -0.31 3.14 -0.04; Ti 0.19 -1.54 2.94; N 0.06 -1.55 -2.99; N 1.67 -2.31 1.81; Ti -1.02 1.21 3.04; Ti -1.85 -0.71 -2.86; N 1.01 -3.30 -0.74; Ti -3.50 -0.52 -0.36; N 0.43 2.50 2.54"}, "moving_most_across_the_top": "the guest", "at_the_end": {"neighbours": {"C": {"count": 1, "shortest_Å": 2.45, "mean_Å": 2.45}, "N": {"count": 4, "shortest_Å": 2.02, "mean_Å": 2.19}, "Ti": {"count": 10, "shortest_Å": 2.8, "mean_Å": 3.08}}, "charge_e": 1.68, "volume_Å³": 5.2, "moment_μB": 0.0}, "jump_Å": 3.07, "neighbours_left_behind": 8, "other_atoms_that_moved_over_1_Å": [], "band": [[0.0, 0.0], [0.4, 0.29], [1.1, 1.13], [1.8, 1.66], [2.4, 1.19], [2.8, 0.63], [3.1, 0.49]], "other_bands'_tops_eV": ["1.66", "2.14 (unfinished)", "4.61 (unfinished)"], "moved_with_spin": false, "rise_in_the_cell's_pressure_from_start_to_top_GPa": 1.13}}, {"cell": 2, "solution_energy_eV": {"r²SCAN": -1.64, "PBEsol": -1.73, "RPBE": -1.14}, "barrier_eV": {"r²SCAN": 1.07, "PBEsol": 0.94, "RPBE": 1.08}, "top_over_the_element_eV": {"r²SCAN": -0.57, "PBEsol": -0.79, "RPBE": -0.06}, "end_over_start_eV": {"r²SCAN": 0.83, "PBEsol": 0.61, "RPBE": 0.77}, "log10_of_the_hop's_rate_per_s": {"100 °C": {"r²SCAN": -1.5, "PBEsol": 0.2, "RPBE": -1.7, "spread": 1.9}, "400 °C": {"r²SCAN": 5.1, "PBEsol": 6.1, "RPBE": 5.1, "spread": 1.0}}, "in_r²SCAN": {"start's_distance_from_the_void_Å": 4.2, "at_the_start": {"neighbours": {"C": {"count": 1, "shortest_Å": 2.42, "mean_Å": 2.42}, "N": {"count": 4, "shortest_Å": 2.05, "mean_Å": 2.09}, "Ti": {"count": 8, "shortest_Å": 2.74, "mean_Å": 3.11}}, "charge_e": 1.71, "volume_Å³": 5.1, "moment_μB": 0.0, "atoms_near": "N -1.92 0.10 0.70; N 1.36 -1.52 -0.33; N 0.77 1.25 -1.50; N 1.07 0.85 1.66; C -1.71 1.39 1.00; Ti 1.49 2.28 0.27; N -0.46 -1.64 2.28; Ti 1.70 -0.47 -2.34; Ti 0.67 -2.70 1.08; Ti -2.10 -1.72 1.26; C -1.85 -0.26 -2.43; Ti 0.96 -0.47 3.01; C -2.44 0.94 -1.99; Ti 3.15 -0.85 0.63; Ti -0.62 1.39 -2.98; Ti -0.23 2.12 2.64; C -1.95 -1.69 -2.43; N 3.35 1.29 0.13"}, "host_atoms_displaced_over_1_Å_at_the_start": {}, "rise_in_the_cell's_pressure_on_insertion_GPa": 0.45, "estimated_change_at_a_relaxed_volume_eV": {"solution_energy": -0.01, "barrier": 0.0}, "at_the_top": {"neighbours": {"C": {"count": 2, "shortest_Å": 2.25, "mean_Å": 2.26}, "N": {"count": 4, "shortest_Å": 2.08, "mean_Å": 2.3}, "Ti": {"count": 4, "shortest_Å": 2.81, "mean_Å": 2.95}}, "charge_e": 1.7, "volume_Å³": 5.5, "moment_μB": 0.0, "atoms_near": "N 1.96 -0.26 0.64; C -1.64 -0.36 -1.50; C -1.41 1.07 -1.43; N -0.49 -0.97 -2.06; N -1.16 1.38 1.54; N -0.67 -1.98 1.18; Ti -1.56 -0.33 2.31; Ti 1.25 -1.34 2.14; Ti 2.32 0.89 -1.34; N 1.33 2.49 -0.59; N -2.68 -1.14 -1.00; C -1.97 2.30 -1.05; Ti -0.10 2.67 -1.98; C -0.94 2.67 1.77; N 0.08 -0.35 3.34; N 0.88 1.31 -3.07; Ti -1.69 -3.04 -0.30; N 2.63 -0.91 -2.22"}, "moving_most_across_the_top": "the guest", "at_the_end": {"neighbours": {"N": {"count": 4, "shortest_Å": 2.01, "mean_Å": 2.14}, "Ti": {"count": 5, "shortest_Å": 2.78, "mean_Å": 2.99}}, "charge_e": 1.7, "volume_Å³": 5.7, "moment_μB": 0.0}, "jump_Å": 3.12, "neighbours_left_behind": 10, "other_atoms_that_moved_over_1_Å": [], "band": [[0.0, 0.0], [0.0, -0.03], [1.0, 0.6], [1.7, 1.01], [2.3, 1.0], [2.7, 0.95], [3.1, 0.78]], "band's_warnings": ["neb_end_point"], "other_bands'_tops_eV": ["1.01", "1.89 (unfinished)", "1.97 (unfinished)"], "moved_with_spin": false, "rise_in_the_cell's_pressure_from_start_to_top_GPa": -0.71}}, {"cell": 3, "solution_energy_eV": {"r²SCAN": -0.06, "PBEsol": -0.32, "RPBE": 0.08}, "barrier_eV": {"r²SCAN": 0.59, "PBEsol": 0.45, "RPBE": 0.63}, "top_over_the_element_eV": {"r²SCAN": 0.53, "PBEsol": 0.13, "RPBE": 0.72}, "end_over_start_eV": {"r²SCAN": -0.56, "PBEsol": -0.57, "RPBE": -0.56}, "log10_of_the_hop's_rate_per_s": {"100 °C": {"r²SCAN": 5.0, "PBEsol": 6.8, "RPBE": 4.3, "spread": 2.5}, "400 °C": {"r²SCAN": 8.8, "PBEsol": 9.8, "RPBE": 8.4, "spread": 1.4}}, "in_r²SCAN": {"start's_distance_from_the_void_Å": 1.0, "at_the_start": {"neighbours": {"C": {"count": 1, "shortest_Å": 2.33, "mean_Å": 2.33}, "N": {"count": 5, "shortest_Å": 2.07, "mean_Å": 2.24}, "Ti": {"count": 8, "shortest_Å": 2.79, "mean_Å": 3.05}}, "charge_e": 1.71, "volume_Å³": 5.0, "moment_μB": 0.0, "atoms_near": "N 0.22 1.17 1.70; N -0.78 -1.84 -0.81; N 1.53 -0.23 -1.55; N -0.28 1.92 -1.20; C 2.28 -0.04 -0.46; N -2.35 0.44 0.76; Ti -1.10 0.08 2.56; N -0.93 -1.78 1.95; Ti -2.55 -1.19 -0.38; Ti 1.70 2.25 -0.68; Ti -2.08 2.07 -0.35; Ti 0.95 -2.16 -1.93; Ti 0.45 0.79 -2.91; Ti 3.03 0.44 1.30; Ti -0.35 -3.37 0.63"}, "host_atoms_displaced_over_1_Å_at_the_start": {"N": 1}, "rise_in_the_cell's_pressure_on_insertion_GPa": 0.88, "estimated_change_at_a_relaxed_volume_eV": {"solution_energy": -0.02, "barrier": 0.02}, "at_the_top": {"neighbours": {"N": {"count": 5, "shortest_Å": 2.1, "mean_Å": 2.21}, "Ti": {"count": 7, "shortest_Å": 2.64, "mean_Å": 2.99}}, "charge_e": 1.71, "volume_Å³": 5.1, "moment_μB": 0.0, "atoms_near": "N -0.68 -1.69 -1.05; N 0.48 1.56 1.38; N 1.63 0.20 -1.45; N -0.55 -1.36 1.79; N -2.06 0.77 0.76; Ti -0.76 0.48 2.48; C 2.61 0.24 -0.53; N -0.16 2.36 -1.42; Ti 1.09 -1.75 -2.08; Ti -2.85 -0.59 -0.47; Ti -1.80 2.40 -0.37; Ti 1.73 2.39 -0.72; Ti -0.08 -3.05 0.44; Ti 0.72 1.15 -3.00; Ti 1.11 -1.59 2.93"}, "moving_most_across_the_top": "Ti, 3.0 Å from the guest", "at_the_end": {"neighbours": {"N": {"count": 5, "shortest_Å": 1.97, "mean_Å": 2.15}, "Ti": {"count": 5, "shortest_Å": 2.63, "mean_Å": 2.89}}, "charge_e": 1.7, "volume_Å³": 5.1, "moment_μB": 0.0}, "jump_Å": 2.45, "neighbours_left_behind": 9, "other_atoms_that_moved_over_1_Å": ["Ti 2.0", "N 1.4"], "band": [[0.0, 0.0], [0.4, 0.56], [0.7, 0.06], [0.8, 0.06], [1.1, 0.02], [1.4, -0.12], [2.5, -0.49]], "other_bands'_tops_eV": ["0.89", "0.89", "0.86 (unfinished)", "1.12 (unfinished)", "1.14 (unfinished)", "1.74 (unfinished)"], "moved_with_spin": false, "rise_in_the_cell's_pressure_from_start_to_top_GPa": -0.59}}, {"cell": 3, "solution_energy_eV": {"r²SCAN": 0.36, "PBEsol": 0.07, "RPBE": 0.56}, "barrier_eV": {"r²SCAN": 1.06, "PBEsol": 0.97, "RPBE": 0.89}, "top_over_the_element_eV": {"r²SCAN": 1.42, "PBEsol": 1.04, "RPBE": 1.45}, "end_over_start_eV": {"r²SCAN": 0.94, "PBEsol": 0.98, "RPBE": 0.84}, "log10_of_the_hop's_rate_per_s": {"100 °C": {"r²SCAN": -1.5, "PBEsol": -0.2, "RPBE": 0.8, "spread": 2.3}, "400 °C": {"r²SCAN": 5.2, "PBEsol": 5.9, "RPBE": 6.5, "spread": 1.3}}, "host_settled_by_eV": {"r²SCAN": 0.17}, "in_r²SCAN": {"start's_distance_from_the_void_Å": 0.6, "at_the_start": {"neighbours": {"C": {"count": 1, "shortest_Å": 2.52, "mean_Å": 2.52}, "N": {"count": 5, "shortest_Å": 2.06, "mean_Å": 2.22}, "Ti": {"count": 8, "shortest_Å": 2.59, "mean_Å": 3.0}}, "charge_e": 1.68, "volume_Å³": 5.2, "moment_μB": 0.0, "atoms_near": "N -1.49 -1.38 -0.35; N -1.71 0.11 1.36; N 0.17 0.39 -2.17; N 1.31 1.84 -0.17; N 2.24 -0.73 0.24; C -2.16 -1.05 0.76; Ti 2.14 0.45 -1.39; Ti -1.56 -0.59 -2.23; Ti 2.18 0.92 1.63; Ti 0.03 2.85 1.05; Ti 1.53 -2.22 1.54; N 0.59 1.66 2.60; N 0.85 -3.06 -0.32; Ti -2.61 1.77 0.56; N 1.11 -0.82 2.90; Ti 0.04 2.53 -1.98; Ti -0.79 0.33 3.10; N -1.28 2.89 -0.62; Ti -1.27 -3.23 0.39"}, "host_atoms_displaced_over_1_Å_at_the_start": {}, "rise_in_the_cell's_pressure_on_insertion_GPa": 0.87, "estimated_change_at_a_relaxed_volume_eV": {"solution_energy": -0.02, "barrier": -0.06}, "at_the_top": {"neighbours": {"N": {"count": 4, "shortest_Å": 1.89, "mean_Å": 2.06}, "Ti": {"count": 7, "shortest_Å": 2.63, "mean_Å": 2.86}}, "charge_e": 1.68, "volume_Å³": 4.8, "moment_μB": 0.0, "atoms_near": "N 0.63 -1.28 -1.24; N -0.85 1.51 0.86; N 1.64 0.06 1.25; N -0.72 1.20 -1.91; Ti -1.08 -2.25 -0.83; Ti 0.25 2.69 -0.33; Ti 2.54 -1.11 -0.03; Ti 0.57 1.36 2.38; C -2.78 -0.62 -0.03; N -0.79 -2.52 1.09; Ti -2.16 0.40 1.94; Ti -2.48 1.31 -0.94; Ti -0.61 -0.52 -3.13; N 1.96 2.57 0.65; N -1.38 -1.17 2.89; C -1.54 -2.32 2.18"}, "moving_most_across_the_top": "the guest", "at_the_end": {"neighbours": {"N": {"count": 5, "shortest_Å": 1.92, "mean_Å": 2.13}, "Ti": {"count": 7, "shortest_Å": 2.48, "mean_Å": 2.97}}, "charge_e": 1.69, "volume_Å³": 5.1, "moment_μB": 0.0, "cell's_moment_μB": 0.2}, "jump_Å": 2.64, "neighbours_left_behind": 8, "other_atoms_that_moved_over_1_Å": ["Ti 1.9", "N 1.5", "Ti 1.1"], "band": [[0.0, 0.0], [0.0, 0.19], [0.1, 0.04], [0.7, 0.48], [0.7, 0.83], [0.9, 0.63], [1.0, 0.6], [1.4, 0.84], [2.0, 1.13], [2.5, 1.07], [2.6, 1.04]], "other_bands'_tops_eV": ["1.13", "1.40", "0.70 (to no well)", "1.40 (unfinished)", "3.77 (unfinished)", "4.62 (unfinished)"], "moved_with_spin": false, "rise_in_the_cell's_pressure_from_start_to_top_GPa": 0.86}}], "run_times": ["a search for paths on the learned potential PET-MAD-S 1.6 (121 atoms): 2,913 s on 16 vCPUs (AMD EPYC).", "r²SCAN relaxations and elastic bands in our DFT code, for a guest in a void, 13 runs (121 atoms): 130 to 2,052 s each on 16 vCPUs (AMD EPYC, AMD EPYC 9755, Intel Xeon, Intel Xeon 6975P-C).", "searches for saddles and their ends with a learned potential, and not DFT, 6 runs (121 atoms): 78 to 277 s each on one shared H100.", "searches for lower electronic states, and single points in r²SCAN, PBEsol and RPBE, in our DFT code, 4 runs (121 atoms): 74 to 100 s each on one H100.", "a search for paths on the learned potential PET-MAD-S 1.6, 3 runs (121 atoms): 1,035 to 3,492 s each on 4 vCPUs (AMD EPYC, Intel Xeon).", "r²SCAN relaxations and elastic bands in our DFT code, for a guest in a void, 2 runs (121 atoms): 56 to 85 s each on one H100.", "searches for lower electronic states, and single points in r²SCAN, PBEsol and RPBE, in our DFT code, 3 runs (120 to 121 atoms): 1,393 to 4,501 s each on 16 vCPUs (AMD EPYC 9755).", "r²SCAN relaxation of an element's crystal in our DFT code (2 atoms): 7 s on 8 vCPUs (AMD EPYC).", "PBEsol relaxation of an element's crystal in our DFT code (2 atoms): 6 s on 8 vCPUs (AMD EPYC).", "RPBE relaxation of an element's crystal in our DFT code (2 atoms): 7 s on 8 vCPUs (AMD EPYC).", "searches for lower electronic states, and single points in r²SCAN, PBEsol and RPBE, in our DFT code, 3 runs (120 atoms): 31 to 37 s each on one H200."]}